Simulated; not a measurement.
{"formula": "MnP", "space_group": "Pnma", "property": "plasma frequency and Fermi velocity", "method": {"name": "r²SCAN", "program": "The DFT code and BoltzTraP2 26.3.1", "known_error": "In our tests on 28 metals, its plasma frequencies missed the measured ones by 13% in the median and were mostly too high, most of all in the magnets Fe and FeSn, at 1.7 and 2.6 times the measured."}, "notes": ["BoltzTraP2 interpolated the bands from 2178 irreducible k-points. The sums over the Fermi surface are at 300 K, without spin–orbit coupling. The plasma frequency is Drude's, unscreened. All electrons are taken to have one mean free path λ, which isn't calculated. Correlations that make electrons heavier are left out.", "These are the figures of the magnetic order that is given, and can change much with that order.", "The remaining notes are on the crystal's structure and ground state.", "r²SCAN can give a metal moments that are too large, or that the real one lacks, and can choose the wrong order."], "caution": "The crystal's structure or ground state is in some doubt; see the notes after the results.", "structure": {"cell": {"a": 5.223, "b": 3.216, "c": 5.877}, "sites": [["Mn", "4c", 0.0037, 0.25, 0.1969], ["P", "4c", 0.1868, 0.25, 0.57]], "relaxed_in": "r²SCAN", "starting_structure": "a measured one from the Crystallography Open Database"}, "values": {"plasma_frequency_eV": 2.59, "rms_fermi_velocity_1e5_m_per_s": 2.61, "resistivity_times_mean_free_path_1e-16_ohm_m2": 20.1, "lowest_plasma_frequency_eV": 2.38, "highest_plasma_frequency_eV": 2.83, "resistivity_times_mean_free_path_along_best_axis_1e-16_ohm_m2": 17.9, "resistivity_times_mean_free_path_along_worst_axis_1e-16_ohm_m2": 22.1}, "ground_state": {"method": "r²SCAN", "program": "dft", "energy_above_hull_meV_per_atom": 0, "magnetic_order": "antiferromagnetic"}, "notes_on_the_results": {"notes": ["The plasma frequency is 2.83 eV along b, 2.55 along c and 2.38 along a, with a root mean square of 2.59.", "The resistivity times λ is 17.9 × 10⁻¹⁶ Ω m² along b, 20.9 along c and 22.1 along a, with a harmonic mean of 20.1.", "The remaining notes are on the crystal's structure and ground state.", "In its magnetic order, a distortion shifts atoms by up to 0.02 Å, which is averaged out in the structure that is given."]}, "run_times": {"this_property": ["r²SCAN single point with band energies, 11 runs (16 atoms, 450 k-points, spin-polarised): from 24 s (bands at 104 k-points) to 1.8 min (bands at 544 k-points) on 16 vCPUs, summing to 10 min.", "BoltzTraP2, band interpolation and Boltzmann transport, 4 runs (16 atoms, 14 bands): from 4 s (104 irreducible k-points) to 20 s (2,178 irreducible k-points) on 4 vCPUs (Intel Xeon), summing to 35 s.", "Together these used 2.7 vCPU-hours."]}}